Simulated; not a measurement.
{"formula": "ScZrSi", "space_group": "P4/nmm", "property": "electric field gradients and quadrupole couplings", "method": {"name": "r²SCAN", "program": "dft", "known_error": "In our tests on 74 crystals, 83 quadrupole couplings of various elements lay typically 10% from the measured ones, and within 25% four times in five, though small ones can be far off."}, "notes": ["The gradients are for atoms at rest. Vzz is the tensor's principal value of largest size. A coupling is the size of eQVzz/h, for the isotope's tabulated quadrupole moment Q (Stone, IAEA, INDC(NDS)-0833, 2021)."], "caution": "Some of these results are doubtful; see the notes after them.", "structure": {"origin_choice": 2, "cell": {"a": 4.06, "c": 7.462}, "sites": [["Sc", "2c", 0.25, 0.25, 0.3502], ["Zr", "2a", 0.75, 0.25, 0], ["Si", "2c", 0.25, 0.25, 0.7269]], "relaxed_in": "r²SCAN", "starting_structure": "a calculated one from the Alexandria database"}, "values": {"sites": {"Sc": {"Vzz_1e21_V_per_m2": -3.3, "asymmetry": 0.0, "Vzz_axis": "along c (towards a neighbouring Si)", "isotope": "45Sc", "quadrupole_coupling_size_MHz": 17.5, "highest_NQR_line_MHz": 3.76}, "Zr": {"Vzz_1e21_V_per_m2": -4.65, "asymmetry": 0.0, "isotope": "91Zr", "quadrupole_coupling_size_MHz": 19.8, "highest_NQR_line_MHz": 5.94}, "Si": {"Vzz_1e21_V_per_m2": -1.21, "asymmetry": 0.0}}}, "ground_state": {"method": "r²SCAN", "program": "dft", "energy_above_hull_meV_per_atom": 109, "magnetic_order": "none"}, "notes_on_the_results": {"notes": ["At Zr and Si, a coarser mesh of k-points may change the gradient by up to a quarter, or by 0.04 × 10²¹ V/m² where it is small."]}, "run_times": {"this_property": ["r²SCAN single point with electric field gradients (6 atoms, 3,150 k-points): 14 s on 16 vCPUs (Intel Xeon).", "r²SCAN single point with electric field gradients (6 atoms, 1,452 k-points): 37 s on 4 vCPUs (Intel Xeon).", "Together these used 6.2 vCPU-minutes."]}}